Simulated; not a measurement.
{"formula": "Sb2TeSe2", "space_group": "R-3m", "property": "effective masses", "method": {"name": "r²SCAN+rVV10 without spin–orbit coupling or phonons, as the bare bands' conductivity masses, averaged over each edge's carriers at 300 K", "program": "The DFT code and BoltzTraP2 26.3.1", "known_error": "In our tests against HSE06 with spin–orbit coupling, r²SCAN's mean masses were 8% off for the electrons of 12 semiconductors and 13% off for the holes of nine, which were mostly too light."}, "notes": ["A carrier's mass is the harmonic mean over directions.", "The distance to the next band is the least at one k-point, among the states within 0.1 eV of the edge.", "Spin–orbit coupling on its heavy atoms can change the masses markedly.", "Coordinates of k are in the reciprocal axes of the conventional cell.", "The remaining notes are on the crystal's structure and ground state.", "The ground state's two gaps alone don't show whether spin–orbit coupling has inverted the bands.", "Without spin–orbit coupling, a narrow gap in r²SCAN+rVV10 of a compound of Sb, Te, Hg or Tl can be too wide as well as too narrow.", "With spin–orbit coupling a gap in r²SCAN+rVV10 is usually too narrow, unless the bands are inverted, so it needn't be nearer the real one than the gap without."], "caution": "Some of these results are doubtful; see the notes after them.", "structure": {"cell": {"a": 4.117, "c": 29.586}, "sites": [["Sb", "6c", 0, 0, 0.403], ["Te", "3a", 0, 0, 0], ["Se", "6c", 0, 0, 0.2131]], "relaxed_in": "r²SCAN+rVV10", "starting_structure": "a calculated one from the Materials Project"}, "values": {"electron_mass_mₑ": 0.14, "electron_masses_by_direction_mₑ": {"in the ab plane": 0.11, "along c": 0.25}, "electron_density_of_states_mass_mₑ": 0.44, "effective_density_of_conduction_states_at_300_K_per_cm3": 7.3e+18, "conduction_bottom_at": "near k = (0, 0.12, 1.22)", "distance_to_the_next_conduction_band_eV": 0.33, "hole_mass_mₑ": 0.35, "hole_masses_by_direction_mₑ": {"in the ab plane": 0.29, "along c": 0.62}, "hole_density_of_states_mass_mₑ": 0.43, "effective_density_of_valence_states_at_300_K_per_cm3": 7e+18, "valence_top_at": "Γ", "distance_to_the_next_valence_band_eV": 0.72}, "ground_state": {"method": "r²SCAN+rVV10", "program": "dft", "energy_above_hull_meV_per_atom": 47, "magnetic_order": "none"}, "notes_on_the_results": {"notes": ["With spin–orbit coupling the conduction bottom is at Γ, so the electrons' masses may differ from these.", "The remaining notes are on the crystal's structure and ground state.", "Another structure of this formula, one from the Materials Project in space group R3m, lies 38 meV per atom below the crystal."]}, "run_times": {"this_property": ["r²SCAN+rVV10 single point with band energies, 2 runs (5 atoms, 200 k-points): 11 s (bands at 49 k-points) and 11 s (bands at 1 k-point) on 4 vCPUs (AMD EPYC).", "r²SCAN+rVV10 single point with band energies, 5 runs (5 atoms, 200 k-points): from 5 s (bands at 234 k-points) to 13 s (bands at 320 k-points) on 16 vCPUs (AMD EPYC), summing to 34 s.", "BoltzTraP2, band interpolation and Boltzmann transport (5 atoms, 4 bands, 759 irreducible k-points): 41 s on 4 vCPUs (Intel Xeon).", "Together these used 13 vCPU-minutes."]}}